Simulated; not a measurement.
{"formula": "TlBiSnS3", "space_group": "P2_1/m", "property": "refractive index and optical absorption", "method": {"name": "r²SCAN with spin–orbit coupling, by independent particles, with the shift that would give HSE06's gap without the coupling, and without excitons, local fields or phonons", "program": "dft", "known_error": "In our tests it missed 15 measured gaps of compounds of Tl, Pb or Bi by 0.4 eV on average, mostly too low, and eight refractive indices were 4% too high."}, "notes": ["Each transition is smeared by 0.1 eV, which limits how well an onset is placed.", "Local fields would lower the index and the absorption most for light polarised perpendicular to its layers. In our tests on four layered semiconductors, that index less the one within the layers was 0.2 to 0.6 too high, so a large birefringence may be half the real one, and a small one many times too small or of the wrong sign.", "The remaining notes are on the crystal's structure and ground state.", "The ground state's two gaps alone don't show whether spin–orbit coupling has inverted the bands.", "Without spin–orbit coupling, the gap in r²SCAN+rVV10 of a compound of Pb, Bi or Po can be far wider than the real one, as it is in PbTe and Bi₂Te₃.", "With spin–orbit coupling a gap in r²SCAN+rVV10 is usually too narrow, unless the bands are inverted, so it needn't be nearer the real one than the gap without."], "values": {"refractive_index_at_long_wavelengths": 3.81, "electronic_permittivity": 14.5, "refractive_index_at_589_nm": 4.35, "refractive_index_at_589_nm_by_polarisation": {"along b": 4.38, "at 35° from c": 4.2, "at 30° from a": 4.5}, "birefringence_at_long_wavelengths": 0.3, "birefringence_at_589_nm": 0.299, "abbe_number": null, "onset_of_direct_absorption_at_1_per_μm_eV": 1.08, "onset_above_band_gap_eV": 0.14, "onset_of_direct_absorption_at_10_per_μm_eV": 1.63, "direct_absorption_at_589_nm_per_μm": 33, "efficiency_of_an_ideal_solar_cell_0.5_μm_thick_by_direct_absorption_percent": 26.2}, "structure": {"cell": {"a": 8.095, "b": 4.074, "c": 9.478, "beta": 94.88}, "sites": [["Tl", "2e", 0.0894, 0.25, 0.1841], ["Bi", "2e", 0.4043, 0.25, 0.833], ["Sn", "2e", 0.7434, 0.25, 0.512], ["S", "2e", 0.139, 0.25, 0.6386], ["S", "2e", 0.4768, 0.25, 0.3364], ["S", "2e", 0.7311, 0.25, 0.0029]], "relaxed_in": "r²SCAN+rVV10", "starting_structure": "a calculated one from the Alexandria database"}, "ground_state": {"method": "r²SCAN+rVV10", "program": "dft", "energy_above_hull_meV_per_atom": 14, "magnetic_order": "none"}, "notes_on_the_results": {"notes": ["Every transition is moved up by 0.21 eV, which without the coupling would make the least direct gap 1.38 eV, as in HSE06. The coupling narrows r²SCAN's least direct gap by 0.31 eV, to 0.86 eV, which the shift makes 1.07 eV. It narrows r²SCAN's band gap by 0.25 eV, and the same change turns the 1.19 eV in HSE06 into 0.94 eV.", "Some polarisation reaches 1 per μm at 1.07 eV, and at 1.17 eV all of them do, a spread of 0.10 eV. The first polarisation lies along b and the last at 37° from a, 90° apart.", "Up to 8 eV, the mean ε₂, smoothed by 0.1 eV, has a peak of 20 at 3.3 eV.", "Light of 589 nm lies above the direct gap, so the index there is the real part of a complex one, which we haven't tested and which can change fast with the wavelength. The mean index doesn't rise from 656 nm to 486, where it is 4.65 and 4.23, so it has no Abbe number.", "Sunlight (AM1.5G) offers 51.5 mA/cm² above the band gap of 0.94 eV, of which a film 500 nm thick on a mirror, with no reflection at its front, absorbs 43.8 by direct transitions. With only the radiative loss of a perfect absorber with that gap, a film's efficiency would be 26.2%.", "Without the coupling, by the same functional and shift, absorption would reach 1 per μm at 1.52 eV, which is 0.33 eV above its band gap of 1.19 eV; the spread between polarisations would be 0.22 eV; at 589 nm the absorption would be 16 per μm and the index 4.61; a film's efficiency would be 24.2%."]}, "run_times": {"this_property": ["r²SCAN single point, 2 runs (12 atoms): 15 s (36 k-points) and 31 s (140 k-points) on 4 vCPUs (Intel Xeon).", "r²SCAN single point with band energies, 3 runs (12 atoms, 36 k-points): from 7 s (bands at 86 k-points) to 18 s (bands at 75 k-points) on 16 vCPUs, summing to 33 s.", "r²SCAN single point with band energies, 2 runs (12 atoms, 36 k-points, bands at 45 k-points): 36 to 39 s each on 4 vCPUs (Intel Xeon).", "HSE06 single point with band energies (12 atoms, 72 k-points, bands at 9 k-points): 25 s on 16 vCPUs (AMD EPYC).", "r²SCAN+SOC single point with band energies (12 atoms, 36 k-points, with a search for the band edges over many further k-points): 9 s on 16 vCPUs (AMD EPYC).", "r²SCAN+SOC single point with independent-particle optics (12 atoms, 120 k-points, 960-point k-mesh for the optics, 234 bands): 4.7 min on 16 vCPUs (AMD EPYC).", "r²SCAN single point with independent-particle optics (12 atoms, 120 k-points, 960-point k-mesh for the optics, 117 bands): 75 s on 16 vCPUs (Intel Xeon).", "r²SCAN single point with independent-particle optics (12 atoms, 60 k-points, 30-point k-mesh for the optics, 117 bands, k·p interpolation between the k-points): 95 s on 4 vCPUs (Intel Xeon).", "Together these used 2.1 vCPU-hours."]}}